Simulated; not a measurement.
{"formula": "CaY2O4", "space_group": "Cmcm", "property": "large polarons", "method": {"name": "r²SCAN, by Fröhlich's model and Feynman's solution of it, from the band masses, the Born charges and the vibrations at Γ", "program": "dft", "known_error": "In our tests on six simple semiconductors and halides, the electrons' coupling lay within 20% of the value that follows from measurements in five (listed by Devreese, arXiv:cond-mat/0004497) and was half of it in CuCl (whose measured phonon we took from memory), and holes, edges of d or f bands and compounds of Pb, Bi or Po weren't tested."}, "notes": ["Masses are in electron masses, at the polar phonons' energy from each band edge, and α is the Fröhlich coupling. The model leaves out short-range forces, which can trap a carrier whatever its α.", "Here k is in the reciprocal vectors of the cell that is given.", "The remaining notes are on the crystal's structure and ground state.", "The gap in r²SCAN is typically 20 to 30% too narrow, by our tests."], "caution": "Some of these results are doubtful; see the notes after them.", "structure": {"cell": {"a": 3.299, "b": 10.991, "c": 10.884}, "sites": [["Ca", "4c", 0, 0.1122, 0.25], ["Y", "8f", 0, 0.3677, 0.0745], ["O", "4a", 0, 0, 0], ["O", "4c", 0, 0.4673, 0.25], ["O", "8f", 0, 0.2673, 0.6133]], "relaxed_in": "r²SCAN", "starting_structure": "a calculated one from the Materials Project"}, "values": {"electron_frohlich_coupling": 3.34, "electron_polaron_binding_meV": 201, "electron_polaron_mass_m_e": 1.8, "hole_frohlich_coupling": 5.66, "hole_polaron_binding_meV": null, "hole_polaron_mass_m_e": null, "mean_longitudinal_polar_phonon_meV": 58}, "ground_state": {"method": "r²SCAN", "program": "dft", "energy_above_hull_meV_per_atom": 74, "magnetic_order": "none"}, "notes_on_the_results": {"notes": ["ε∞ is 3.84 and ε₀ is 26.6, and 1/ε∞ − 1/ε₀, as a mean over directions, is 0.219. The longitudinal polar modes that screen most lie between 26 and 76 meV.", "Electrons, at the zone-boundary point k = (0, 1, 0): the conductivity mass is 0.81, and α uses ⟨√m⟩² = 0.87. Summed over the polar modes, α is 3.34, and with a mean phonon of 57 meV the length √(ħ/2mω) is 8.7 Å. The polaron is bound by 201 meV, and its mass is 1.8. By direction and band, the masses run from about 0.52 to 1.7 or more, so one mass stands for them only roughly.", "Holes, at Γ: the conductivity mass is 1.7, and α uses ⟨√m⟩² = 3.1. Summed over the polar modes, α is 5.66, and with a mean phonon of 62 meV the length √(ħ/2mω) is 4.5 Å. The polaron is bound by 391 meV, and its mass is 450. With the band's anisotropy, the coupling is taken to add to the polaron's mass as α = 11.80 would in a round band. By direction and band, the masses run from about 0.51 to 18 or more, so one mass stands for them only roughly. The polaron's binding and mass count as no value, since so strongly coupled a carrier may well trap itself and hop, which a large polaron's model doesn't describe.", "The remaining notes are on the crystal's structure and ground state.", "Another structure of this formula, one from the Materials Project in space group Fd-3m, lies 17 meV per atom below the crystal."]}, "run_times": {"this_property": ["r²SCAN DFPT Γ-point phonons, permittivity and Born charges with their ground state (14 atoms, 81 k-points, further k-points of its own for the field's response): 35 s on 16 vCPUs (AMD EPYC).", "r²SCAN single point with band energies, 2 runs (14 atoms, 81 k-points, bands at 56 k-points): 17 to 19 s each on 4 vCPUs (AMD EPYC).", "Together these used 12 vCPU-minutes."]}}